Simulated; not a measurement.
{"formula": "Ti2Nb2C3", "space_group": "C2/m", "property": "optical response and colour of a metal", "method": {"name": "r²SCAN", "program": "dft", "known_error": "In our tests on 21 metals, its reflectance near 633 nm missed the measured one by 4 percentage points in the median, but by 19 to 28 in copper, TiN and AuAl₂, and in an earlier test by 38 in VN."}, "notes": ["The spectrum is that of independent particles, without local fields or spin–orbit coupling. The free electrons' damping isn't calculated, but taken as 0.1 eV. The transitions between bands are smeared by 0.1 eV, and their lifetimes, which would smooth peaks and dips, are left out.", "A reflectance is a flat surface's at normal incidence, and the colour is that of its mirror reflection in daylight. They and ε are means over polarisations. The film is free-standing and has that mean ε, and the sunlight is AM1.5G. The sphere is far smaller than the wavelength, and a value for a range is a mean over photon energy.", "The lowest plasmon is taken as the first energy at which ε₁ rises through zero with an ε₂ under 2, or under 5 if that zero is sharp. The strongest peak of energy loss can lie far higher. Over 8 eV ε₁ often grazes zero, so the plasmon can be many eV wide, and another zero could have counted. Its energy hasn't been tested against measurement."], "values": {"unscreened_plasma_energy_of_free_electrons_eV": 3.34, "least_unscreened_plasma_energy_over_polarisations_eV": 2.82, "polarisation_of_plasmon_and_onset": "in the direction in which the crystal conducts best", "lowest_plasmon_eV": 22.52, "interband_onset_eV": null, "reflectance_percent": {"450 nm": 46, "550 nm": 47, "633 nm": 51, "650 nm": 52}, "permittivity_at_633_nm": {"ε1": 2.1, "ε2": 19}, "interband_ε2": {"0.5 eV": 48, "0.75 eV": 33, "1 eV": 31, "1.25 eV": 29, "1.5 eV": 26, "2 eV": 18, "3 eV": 14, "5 eV": 11}, "colour_CIELAB": {"L*": 75, "a*": 2, "b*": 2, "C*": 3}, "sunlight_absorbed_by_an_opaque_piece_percent": 46, "daylight_through_a_10_nm_film_percent": 26, "width_of_hyperbolic_range_eV": 0.0, "absorption_of_a_small_sphere_in_water_um2_per_um3": {"400 to 700 nm": 14, "700 to 1350 nm": 4.9}, "mean_interband_ε2_from_800_to_2500_nm": 32}, "structure": {"cell": {"a": 10.194, "b": 3.116, "c": 5.384, "beta": 99.59}, "sites": [["Ti", "4i", 0.3736, 0, 0.1106], ["Nb", "4i", 0.1313, 0, 0.3661], ["C", "2a", 0, 0, 0], ["C", "4i", 0.2501, 0, 0.7535]], "relaxed_in": "r²SCAN", "starting_structure": "a calculated one from the Alexandria database"}, "ground_state": {"method": "r²SCAN", "program": "dft", "energy_above_hull_meV_per_atom": 11, "magnetic_order": "none"}, "notes_on_the_results": {"notes": ["The free electrons' plasma energy is 3.34 eV (4.0 along b, 3.1 at 4° from c and 2.8 nearly perpendicular to the bc plane). The plasmon is given for light polarised in the direction in which the crystal conducts best. That polarisation's ε₁ first rises through zero at 0.80 eV, but with an ε₂ of 27 that is too damped to count as a plasmon. The lowest zero that is sharp, or has little loss, is the plasmon at 22.52 eV.", "For light polarised in the direction in which the crystal conducts best, the ε₂ of the transitions between bands is already over 1 at 0.3 eV, the lowest energy that is looked at, so no onset is given. A clear window, in which it stays under 1 just above the plasmon, is looked for only where the plasmon lies under 5 eV.", "At 633 nm, by axis, ε is −1.6 + 20i at 24° from a, 3.4 + 20i along b and 4.4 + 17i at 33° from c. Depending on the polarisation, the reflectance runs from 47 to 55%, a contrast of 8 points.", "The absorption of a small sphere of it in water has no strong, clear peak between 0.5 and 5 eV, but rises to 46 μm² per μm³ by 5 eV. The sphere's plasmon needs ε₁ near −3.5 and a small ε₂.", "From 4.40 eV to 5.10 eV, ε₁ is negative for one polarisation and positive for another, and that is the widest of several such stretches. But to count as hyperbolic it has to be larger in size than ε₂ in both, and no such range is 0.05 eV wide. Within that stretch it comes nearest at 4.64 eV, where ε is −0.69 + 12i along c and 0.74 + 12i perpendicular to the bc plane."]}, "run_times": {"this_property": ["r²SCAN single point with independent-particle optics (7 atoms, 768 k-points, 48 empty bands): 29 min on 4 vCPUs (AMD EPYC)."]}}